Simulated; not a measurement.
{"formula": "MgV3O9", "space_group": "C2/c", "property": "band gap and magnetic moments under pressure", "method": {"name": "r²SCAN, from cells of slightly less and more volume with the shape and atoms relaxed, at 0 K", "program": "dft", "known_error": "In our tests of r²SCAN on nine mostly stiff crystals without moments, the gap's dE/d ln V was on average 1.0 eV from the measured one and its dE/dP 7 meV per GPa, though a soft crystal's error per GPa can be many times that, and those tests say nothing of a magnet's slopes."}, "notes": ["The remaining notes are on the crystal's structure and ground state.", "Where the moments lie on non-metals, the gap in r²SCAN can be far narrower than a hybrid functional's.", "r²SCAN can choose the wrong magnetic order, or give one to a crystal that really has none."], "caution": "Some of these results are doubtful; see the notes after them.", "values": {"gap_slope_with_pressure_meV_per_GPa": 16.2, "gap_slope_with_log_volume_eV": -0.44, "least_direct_gap_slope_with_log_volume_eV": -0.51, "log_moment_slope_with_log_volume": 0.16, "hydrostatic_bulk_modulus_GPa": 26.9}, "structure": {"cell": {"a": 14.189, "b": 7.21, "c": 10.144, "beta": 127.15}, "sites": [["Mg", "4c", 0.25, 0.25, 0], ["V", "4e", 0, 0.4643, 0.25], ["V", "8f", 0.1231, 0.1031, 0.1823], ["O", "4a", 0, 0, 0], ["O", "8f", 0.0748, 0.3264, 0.2007], ["O", "8f", 0.0932, 0.3878, 0.9023], ["O", "8f", 0.1688, 0.0266, 0.8451], ["O", "8f", 0.2313, 0.131, 0.1689]], "relaxed_in": "r²SCAN", "starting_structure": "a calculated one from the Alexandria database"}, "ground_state": {"method": "r²SCAN", "program": "dft", "energy_above_hull_meV_per_atom": 130, "band_gap_eV": 0.07, "magnetic_order": "ferromagnetic", "kind_of_order_is_decided_in_this_method": false}, "notes_on_the_results": {"notes": ["With 1% less and more volume (steps of 0.01 in ln V), and the shape and atoms relaxed, in the same magnetic order, the pressure changes by +0.27 and −0.27 GPa, which is a bulk modulus of 26.9 GPa. Each 1% of volume changes a by 0.46%, b by 0.11% and c by 0.40%, and the angles too.", "The r²SCAN gap changes by +4 meV when squeezed and by −5 meV when stretched, so dE/d ln V is −0.44 eV and dE/dP is 16.2 meV per GPa.", "The least direct gap changes by +4 meV when squeezed and by −6 meV when stretched, so its dE/d ln V is −0.51 eV and its dE/dP is 19.1 meV per GPa.", "The integral of the spin density's size, which is 0.12 μB per atom, changes by −0.16% when squeezed and by +0.17% when stretched, so d ln m/d ln V is 0.16. The net moment doesn't change.", "A slope of under 1 eV in the volume is within the method's error, so even its sign is unsure.", "The remaining notes are on the crystal's structure and ground state.", "The magnetic order is undecided, since the lowest states are too close to rank with confidence."]}, "run_times": {"this_property": ["r²SCAN relaxation in a fixed cell, 7 runs (26 atoms, 240 k-points, spin-polarised): from 72 s (2 steps) to 3.5 min (8 steps) on 16 vCPUs (AMD EPYC), summing to 17 min.", "r²SCAN single point with band energies, 3 runs (26 atoms, 240 k-points, bands at 197 k-points, spin-polarised): 82 s to 1.8 min each on 16 vCPUs (AMD EPYC), summing to 4.5 min.", "Together these used 5.6 vCPU-hours."]}}